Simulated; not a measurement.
{"series": "Au through openings in monolayer InSe", "what_changes": "the opening", "about": "These values are gathered from the members' own records, and the series may have further members that aren't given here. A pair of members is compared in the methods that have both. The methods disagree on it if two put it in opposite orders, each by more than any stated margin, and it's otherwise too close to tell if one is within that margin. Signs are counted likewise. A percentage is null where the mean size is within the margin. Agreement between methods doesn't show that they're right.", "quantities": [{"quantity": "the barrier for one neutral atom to pass through, from where it lands on the upper face (0 where it falls into the opening; a low one can hide a deep trap, as it leaves out the energy to get away), in eV", "methods_and_checks": ["Plane-wave PAW DFT in our DFT code, on a neutral, free-standing sheet. r²SCAN+rVV10 (in TaS₂ and NbS₂, rev-vdW-DF2) relaxed the minima and paths, which the learned potential PET-MAD-S 1.6 proposed, and the other functionals are single points at its structures. The barriers are unchecked, as we found no measured one for a metal's passage through a known opening. Against related measurements, mostly on supported sheets or bulk crystals, r²SCAN+rVV10 missed two of our marks. Taking a top under the free atom's energy plus 0.3 eV as passable, it gave 4 of 5 reported outcomes (3 of them inferred with DFT's help), but not the only one that was blocked, Au at bilayer silica. For K on graphene it gave a binding 46% (0.46 eV) stronger, and a height just over 7% lower, than those on graphite, against marks of 25% and 7%. It met our marks on 6 bond lengths in graphene's holes (1.2% off on average; 4 are EXAFS fits of N-doped carbon powders) and on adatoms' sites and magnetism (5 of 6 right, but not Co's site). The search can miss a lower path or minimum. A second one, with other random starts and twice the effort, moved 5 of 58 random cases' barriers by over 0.1 eV: one down by 0.4 eV (53%), and four up by 8 to 14%. Another learned potential led DFT to a barrier over 0.1 eV lower in 2 of 27 (by 4 to 5%), and to such a deeper minimum in 1 of 28 (by 7% of its binding). Cells about twice as large moved 10 barriers by 0.05 eV on average (1.5% of their mean, but 45% of the smallest), and their binding energies by up to 7%, though the cases that depend most on the k-mesh weren't among them. In 4 cases VASP, on the same structures, differed by up to 0.02 eV in the barrier (at most 8%) and up to 0.13 eV in the binding energy (29% of that one)."], "members": [{"member": "no defect", "note": "A trap lies on the path, out of which the atom has to climb about 1.4 eV in r²SCAN+rVV10, more than the barrier from above. The finer k-mesh moved r²SCAN+rVV10's barrier from 0.30 to 0.36 eV, so it probably depends on the cell's size too.", "r²SCAN+rVV10": 0.36, "HSE06+rVV10": 0.41, "rev-vdW-DF2": 0.49, "RPBE": 0.78}, {"member": "one Se vacancy in the upper face", "r²SCAN+rVV10": 2.25, "HSE06+rVV10": 2.15, "rev-vdW-DF2": 1.79, "RPBE": 1.64}], "agreement": {"margin": 0.1, "all methods": {"on_each_member's_sign": {"agree": 2, "disagree": 0}, "on_each_pair's_order": {"agree": 1, "disagree": 0}}, "HSE06+rVV10 against r²SCAN+rVV10": {"on_each_member's_sign": {"agree": 2, "disagree": 0}, "on_each_pair's_order": {"agree": 1, "disagree": 0}, "mean_difference": -0.025, "mean_absolute_difference_as_percent_of_the_mean_size": 5.7, "mean_absolute_difference_in_changes_between_members_as_percent_of_their_mean_size": 7.9}, "rev-vdW-DF2 against r²SCAN+rVV10": {"on_each_member's_sign": {"agree": 2, "disagree": 0}, "on_each_pair's_order": {"agree": 1, "disagree": 0}, "mean_difference": -0.165, "mean_absolute_difference_as_percent_of_the_mean_size": 22.6, "mean_absolute_difference_in_changes_between_members_as_percent_of_their_mean_size": 31.2}, "RPBE against r²SCAN+rVV10": {"on_each_member's_sign": {"agree": 2, "disagree": 0}, "on_each_pair's_order": {"agree": 1, "disagree": 0}, "mean_difference": -0.095, "mean_absolute_difference_as_percent_of_the_mean_size": 39.5, "mean_absolute_difference_in_changes_between_members_as_percent_of_their_mean_size": 54.5}}}, {"quantity": "the atom's binding energy in the deepest minimum that was found at the opening with the sheet's atoms in their places, from the free atom (positive where it binds), in eV", "methods_and_checks": ["Plane-wave PAW DFT in our DFT code, on a neutral, free-standing sheet. r²SCAN+rVV10 (in TaS₂ and NbS₂, rev-vdW-DF2) relaxed the minima and paths, which the learned potential PET-MAD-S 1.6 proposed, and the other functionals are single points at its structures. The barriers are unchecked, as we found no measured one for a metal's passage through a known opening. Against related measurements, mostly on supported sheets or bulk crystals, r²SCAN+rVV10 missed two of our marks. Taking a top under the free atom's energy plus 0.3 eV as passable, it gave 4 of 5 reported outcomes (3 of them inferred with DFT's help), but not the only one that was blocked, Au at bilayer silica. For K on graphene it gave a binding 46% (0.46 eV) stronger, and a height just over 7% lower, than those on graphite, against marks of 25% and 7%. It met our marks on 6 bond lengths in graphene's holes (1.2% off on average; 4 are EXAFS fits of N-doped carbon powders) and on adatoms' sites and magnetism (5 of 6 right, but not Co's site). The search can miss a lower path or minimum. A second one, with other random starts and twice the effort, moved 5 of 58 random cases' barriers by over 0.1 eV: one down by 0.4 eV (53%), and four up by 8 to 14%. Another learned potential led DFT to a barrier over 0.1 eV lower in 2 of 27 (by 4 to 5%), and to such a deeper minimum in 1 of 28 (by 7% of its binding). Cells about twice as large moved 10 barriers by 0.05 eV on average (1.5% of their mean, but 45% of the smallest), and their binding energies by up to 7%, though the cases that depend most on the k-mesh weren't among them. In 4 cases VASP, on the same structures, differed by up to 0.02 eV in the barrier (at most 8%) and up to 0.13 eV in the binding energy (29% of that one)."], "members": [{"member": "no defect", "note": "The finer k-mesh moved r²SCAN+rVV10's barrier from 0.30 to 0.36 eV, so it probably depends on the cell's size too.", "r²SCAN+rVV10": 2.23, "HSE06+rVV10": 1.95, "rev-vdW-DF2": 1.98, "RPBE": 1.29}, {"member": "one Se vacancy in the upper face", "r²SCAN+rVV10": 3.26, "HSE06+rVV10": 2.97, "rev-vdW-DF2": 2.75, "RPBE": 1.87}], "agreement": {"margin": 0.1, "all methods": {"on_each_member's_sign": {"agree": 2, "disagree": 0}, "on_each_pair's_order": {"agree": 1, "disagree": 0}}, "HSE06+rVV10 against r²SCAN+rVV10": {"on_each_member's_sign": {"agree": 2, "disagree": 0}, "on_each_pair's_order": {"agree": 1, "disagree": 0}, "mean_difference": -0.285, "mean_absolute_difference_as_percent_of_the_mean_size": 10.4, "mean_absolute_difference_in_changes_between_members_as_percent_of_their_mean_size": 1.0}, "rev-vdW-DF2 against r²SCAN+rVV10": {"on_each_member's_sign": {"agree": 2, "disagree": 0}, "on_each_pair's_order": {"agree": 1, "disagree": 0}, "mean_difference": -0.38, "mean_absolute_difference_as_percent_of_the_mean_size": 13.8, "mean_absolute_difference_in_changes_between_members_as_percent_of_their_mean_size": 25.2}, "RPBE against r²SCAN+rVV10": {"on_each_member's_sign": {"agree": 2, "disagree": 0}, "on_each_pair's_order": {"agree": 1, "disagree": 0}, "mean_difference": -1.16, "mean_absolute_difference_as_percent_of_the_mean_size": 42.4, "mean_absolute_difference_in_changes_between_members_as_percent_of_their_mean_size": 43.7}}}]}